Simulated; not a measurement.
{"formula": "Li4CaAs2", "space_group": "R-3m", "property": "relaxed structure and formation energy", "method": {"name": "r²SCAN", "program": "dft", "known_error": "On compounds other than oxides and halides in our tests, it missed measured formation enthalpies by 0.06 eV per atom and volumes by 1.6% on average. Its competing phases and elements may have used any of our builds. Put on one zero, their energies agreed within 0.13 meV per atom in nine of ten, but about one magnetic run in fifty ended in another state."}, "notes": ["A learned potential took the relaxation's first steps, and DFT finished it. No distortion of lower symmetry was looked for, except any that an order of spins or orbitals brings, so the crystal may be unstable against one.", "The hull is built from a list of measured and predicted phases of these elements, in the same method. Most of those were relaxed by a learned potential and then loosely by DFT, which in a few left the potential's cell as it was.", "A label such as Li1 counts that element's sites, in the structure's order.", "The formation energy is relative to bcc Li, fcc Ca and black As (not its usual form).", "Our list of phases has no other structure of this formula, so none was compared.", "The gap in r²SCAN is typically 20 to 30% too narrow, by our tests."], "values": {"formation_energy_eV_per_atom": -0.993, "energy_above_hull_meV_per_atom": 6, "cohesive_energy_eV_per_atom": 3.01, "band_gap_eV": 1.37, "gap_is_direct": false, "least_direct_gap_eV": 2.28, "density_g_per_cm3": 2.88, "volume_Å3_per_atom": 17.93, "magnetic_order": "none", "dimensions_of_bonding": 3, "is_polar": false, "nearest_neighbours_Å": {"Li–As": 2.51, "Ca–As": 3.15}, "neighbours": {"Li1": "4 As (1 at 2.63 and 3 at 2.80 Å) and 3 Li at 2.73 Å [LiAs₄ tetrahedron, angles 102 to 116°]", "Li2": "3 As at 2.51 Å [LiAs₃ trigonal plane]", "Ca": "6 As at 3.15 Å and 8 Li (2 at 3.15 and 6 at 3.25 Å) [CaAs₆ octahedron]", "As": "7 Li (3 at 2.51, 1 at 2.63 and 3 at 2.80 Å) and 3 Ca at 3.15 Å"}, "lowest_mixture_of_other_formulas": [{"formula": "Li3As", "space_group": "P6_3/mmc", "share_of_atoms": 0.571, "formation_energy_eV_per_atom": -0.823, "structure_is_from": "the Materials Project"}, {"formula": "LiCaAs", "space_group": "Pnma", "share_of_atoms": 0.429, "formation_energy_eV_per_atom": -1.233, "structure_is_from": "the Materials Project"}], "energy_above_that_mixture_meV_per_atom": 6}, "structure": {"cell": {"a": 4.34, "c": 23.078}, "sites": [["Li", "6c", 0, 0, 0.1367], ["Li", "6c", 0, 0, 0.4229], ["Ca", "3a", 0, 0, 0], ["As", "6c", 0, 0, 0.2506]], "relaxed_in": "r²SCAN", "before_relaxation": {"source": "a calculated one, made by putting other elements into a structure from the Materials Project or the Crystallography Open Database and relaxing it with the learned potential PET-OMat", "space_group": "R-3m", "cell": {"a": 4.361, "c": 23.144}, "sites": [["Li", "6c", 0, 0, 0.1368], ["Li", "6c", 0, 0, 0.4238], ["Ca", "3a", 0, 0, 0], ["As", "6c", 0, 0, 0.2506]]}}, "notes_on_the_results": {"notes": ["Through its 4 As, Li1 shares a face with 1 Ca, edges with 6 Li, and corners with 12 Li (Li–As–Li 86 to 150°) and 9 Ca. Through its 3 As, Li2 shares edges with 3 Li and 3 Ca, and corners with 12 Li (Li–As–Li 86 to 150°) and 3 Ca. Through its 6 As, Ca shares faces with 2 Li, edges with 6 Li and 6 Ca, and corners with 24 Li.", "The relaxed crystal is itself among the listed phases, one from OQMD.", "No moments survive from a start with parallel spins.", "The band gap is indirect, from Γ to the zone-boundary point k = (0, 0.5, 1). The least direct gap lies at Γ. Here k is in the reciprocal axes of the conventional cell."]}, "run_times": {"relaxation_and_ground_state": ["The learned potential PET-MAD, first guess at the structure, which DFT may not use (7 atoms): 17 s on 4 vCPUs (AMD EPYC).", "r²SCAN single point, 2 runs (7 atoms): 8 s (81 k-points, spin-polarised) and 8 s (338 k-points) on 4 vCPUs (Intel Xeon).", "r²SCAN relaxation (7 atoms, 81 k-points, 4 steps): 12 s on 4 vCPUs (Intel Xeon).", "r²SCAN single point with band energies, 2 runs (7 atoms, 81 k-points): 6 s (bands at 8 k-points) and 9 s (bands at 69 k-points) on 4 vCPUs (Intel Xeon).", "Together these used 4.0 vCPU-minutes."]}}